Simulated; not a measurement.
{"formula": "MnPd6Pt", "space_group": "Fm-3m", "property": "electric field gradients and quadrupole couplings", "method": {"name": "r²SCAN", "program": "our DFT code", "known_error": "In our tests on 74 crystals, none a known magnet or with a U, 83 quadrupole couplings lay typically 10% from the measured ones, but small ones can be far off, and in four salts with nearly degenerate d orbitals Fe's Mössbauer splittings were mostly 1.6 to 3 times too large."}, "notes": ["The gradients are for atoms at rest. Vzz is the tensor's principal value of largest size. A coupling is the size of eQVzz/h, for the isotope's tabulated quadrupole moment Q (Stone, IAEA, INDC(NDS)-0833, 2021).", "Spin–orbit coupling is left out, which can move the gradients at and beside Pt. In our tests it moved some heavy elements' by next to nothing, and Bi's in Bi₂Se₃ by over half.", "The gradient at Pd is what is left of large parts that cancel. In our repeats of gradients over 0.3 × 10²¹ V/m² that passed our other checks, our DFT code's and VASP's sizes differed by over a quarter at 3 of 36 sites of Pd and 12 of 55 of Pt.", "The gradients are those of the magnetic state, whose order, uneven filling of the orbitals or slight distortion can give a site a gradient or an asymmetry that the structure's symmetry forbids. Where it makes a site's atoms differ, the largest is given. An NQR line leaves out the hyperfine field of that order, which would split it.", "The remaining notes are on the crystal's structure and ground state.", "r²SCAN can give a metal moments that are too large, or that the real one lacks, and can choose the wrong order."], "values": {"sites": {"Mn": {"Vzz_1e21_V_per_m2": 0.0}, "Pd": {"Vzz_1e21_V_per_m2": 2.64, "asymmetry": 0.0, "Vzz_axis": "along ⟨110⟩ (towards a neighbouring Mn)", "isotope": "105Pd", "quadrupole_coupling_size_MHz": 42.2, "highest_NQR_line_MHz": 12.6}, "Pt": {"Vzz_1e21_V_per_m2": 0.0}}}, "structure": {"cell": {"a": 7.819}, "sites": [["Mn", "4a", 0, 0, 0], ["Pd", "24d", 0, 0.25, 0.25], ["Pt", "4b", 0.5, 0.5, 0.5]], "relaxed_in": "r²SCAN", "starting_structure": "a guess, made by putting other elements into another crystal's structure, and relaxing or resizing it with learned potentials"}, "ground_state": {"method": "r²SCAN", "program": "our DFT code", "energy_above_hull_meV_per_atom": 0, "magnetic_order": "ferromagnetic"}, "notes_on_the_results": {"notes": ["Among the atoms of Pd, Vzz lies along 6 different directions.", "By Löwdin's projections, Pd's d orbitals hold 9.32 electrons, and dxy + dx²−y² − (dxz + dyz)/2 − dz² is −0.06, with z along the axis of Vzz. These counts move charge from anions to cations, so they compare only between sites with like neighbours, and to about 0.03 electron. A positive imbalance makes Vzz more positive, but uneven p orbitals, which aren't counted, often outweigh it."]}, "run_times": {"this_property": ["Our DFT code, r²SCAN single point with electric field gradients (8 atoms, 15×15×15 k-mesh, spin-polarised): 31 s on 16 vCPUs (AMD EPYC).", "Our DFT code, r²SCAN single point with electric field gradients (8 atoms, 12×12×12 k-mesh, spin-polarised): 45 s on 4 vCPUs (AMD EPYC).", "Our DFT code, r²SCAN single point (8 atoms, 1,024 k-points, spin-polarised): 48 s on 4 vCPUs (AMD EPYC).", "Together these used 14 vCPU-minutes."]}}